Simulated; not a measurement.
{"formula": "YNbO4", "space_group": "I4_1/a", "property": "lattice thermal conductivity", "of": {"temperature_K": 300}, "method": {"name": "the phonons' Boltzmann equation by relaxation times, with three-phonon and isotope scattering, and wave-like tunnelling between branches, on forces from r²SCAN", "program": "The DFT code and phono3py 4.13, with our own scripts for the force constants", "known_error": "In our tests near 300 K, some in PBEsol, crystals that were too anharmonic for this method or had imaginary modes came out at 0.3 to 4 times the measured value."}, "notes": ["Wavevectors q are in the reciprocal axes of the conventional cell.", "The remaining notes are on the crystal's structure and ground state.", "A measured crystal that otherwise matches it is reported with a distortion to a lower symmetry, which the calculated one lacks.", "In a wide-gap oxide of Ti, V, Nb, Ta, Mo or W, the gap in r²SCAN is typically 0 to 15% below the measured edge of absorption, by our tests."], "caution": "Some of these results are doubtful; see the notes after them.", "structure": {"origin_choice": 2, "cell": {"a": 5.198, "c": 10.983}, "sites": [["Y", "4a", 0, 0.25, 0.125], ["Nb", "4b", 0, 0.25, 0.625], ["O", "16f", 0.1774, 0, 0.2853]], "relaxed_in": "r²SCAN", "starting_structure": "a calculated one from the Materials Project"}, "values": {"conductivity_W_per_m_K": null}, "ground_state": {"method": "r²SCAN", "program": "dft", "energy_above_hull_meV_per_atom": 0, "magnetic_order": "none"}, "notes_on_the_results": {"notes": ["The conductivity isn't settled, since the fitted force constants give imaginary phonons, among them one of 24i cm⁻¹ at q = (1/3, 1/12, 1/12) (in the Brillouin zone of I4_1/a), with 41% of its kinetic energy on Nb, 35% on O and 24% on Y, so the crystal may be unstable at 0 K in this method, though the error from the fit or the k-points can be as large in a soft mode.", "With the imaginary modes simply left out, phono3py gives 5.8 W/(m K) at 300 K, as a mean over directions, with principal values from 3.5 to 6.9. That is by relaxation times and tunnelling, and without four-phonon scattering. It may be far off, and counts as no value. In our test in DFT, five real crystals with modes of up to 110i cm⁻¹ came out at 0.3 to 1.9 times their measured conductivities.", "Its harmonic spectrum, by frozen waves, leaves it unsettled whether any mode is imaginary. The lowest came out at 10i cm⁻¹ at q = (3/8, 1/8, 0)."]}, "run_times": {"this_property": ["Drawing of randomly displaced supercells: 2 s on 4 vCPUs (AMD EPYC).", "r²SCAN single point, 44 runs: from 7 s (60 atoms, 6 k-points) to 14 s (60 atoms, 12 k-points) on 16 vCPUs (AMD EPYC), summing to 6.6 min.", "r²SCAN single point, 78 runs: from 9 s (36 atoms, 2×2×2 k-mesh) to 21 s (48 atoms, 2×2×2 k-mesh) on 4 vCPUs (AMD EPYC), summing to 19 min.", "r²SCAN DFPT permittivity and Born charges with their ground state (12 atoms, 75 k-points, further k-points of its own for the field's response): 7 s on 16 vCPUs (AMD EPYC).", "phono3py, harmonic phonons, after a fit of force constants to given forces (12 atoms, 810 q-points): 36 s on 16 vCPUs (Intel Xeon).", "phono3py, phonon Boltzmann transport by relaxation times with three-phonon scattering, after a fit of force constants to given forces (12 atoms, 810 q-points): 2.7 min on 16 vCPUs (AMD EPYC).", "Together these used 3.9 vCPU-hours."]}}